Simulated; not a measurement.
{"property": "core-level binding energies and their shifts (XPS)", "surface": "bare wurtzite ZnO(10-10)", "species": "What this step leaves on the surface.", "step": "Dissociative adsorption, on bare wurtzite ZnO(10-10): HfCl₄ dissociates at its bond to Cl", "equation": "HfCl₄ → HfCl₃* + Cl*", "notation": "A star marks what is bound to the surface.", "molecules": ["HfCl₄, hafnium tetrachloride"], "structure_from": "r²SCAN+rVV10 in our DFT code relaxed it, after a search with a learned potential. In that functional the step's energy is -3.81 eV, where a negative one is downhill. That doesn't show that the step occurs, and the product may have lower forms.", "series": ["Core levels after a step on several surfaces: HfCl₄ dissociates at its bond to Cl, changing the surface", "Core levels after a step on bare wurtzite ZnO(10-10): MCl₄ dissociates at its bond to Cl, changing the central atom M", "Core levels after a step on bare wurtzite ZnO(10-10): HfL₄ dissociates at its bond to L, changing the ligand L", "Core levels after a step on bare wurtzite ZnO(10-10): HfCl₄ loses one Cl after another, the first as it arrives from the gas, changing the number of ligands already lost"], "slab": "The slab was cut from the bulk crystal, with 4 bilayers, of which the lowest 2 are held. Its back is bare and relaxed. Here its cell has 64 Zn, 64 O, Hf and 4 Cl in all, on 1.34 nm², which makes 0.75 of the added species per nm².", "definition": "A binding energy is the energy that takes one electron out of that atom's core shell, with the other electrons relaxed and the nuclei held, as in the main line of an X-ray photoelectron spectrum (XPS). It counts from the clean face's vacuum level, with the substrate's own lines held where they are on the clean face, as spectra are aligned in practice. A measured spectrum counts from the sample's Fermi level, and so lies several eV lower, so it's the distances between the lines here, the substrate's included, that compare with one. A shift is this line less the other, so that a positive one is a higher binding energy. Its initial-state part is the change in the depth of the shell's Kohn–Sham level without a hole, and its final-state part is the rest, which is negative where the hole is better screened. Satellites, multiplets and vibrations are left out.", "method": "Plane-wave PAW DFT in VASP 6.6.1, in r²SCAN, HSE06 and PBEsol, all on that one structure, with a cutoff of 450 eV, real-space projectors, Gaussian smearing of 0.05 eV, the Γ point, and the Coulomb kernel cut off across the vacuum. The PAW files are Zn, O, Hf_sv_GW and Cl_GW. Each energy is the difference of two self-consistent total energies, with and without the hole (ΔSCF). The hole is spherical and has no spin, and the rest of the core is frozen. The runs have no spin. The electron leaves the slab. Our own classical correction turns the thin slab, with a hole in every cell, into a thick solid with one hole. It treats the hole as a charge in a layered dielectric (after Komsa and Pasquarello, Phys. Rev. Lett. 110, 095505, 2013), whose permittivity is the slab's own answer to a field in r²SCAN. With a hole the bands' fillings are held, with few or no empty bands, so VASP's warnings of too few bands and of their order are expected. The energy is minimised until a step gains under 3 meV, or for at most 16 steps (twice, if those still gain over 30), in PBEsol from the ground state's orbitals, and then in each other functional from the last one's. That aims at the state which grows out of the ground state, though where the hole pulls an empty level down, electrons can drift into it. Charges are Bader's, from critic2, and count the hole's own. They're only a rough guide to a shift, since a hole makes its atom's basin swell, and the border between two atoms of one element moves easily. So a species' gain of Bader electrons overstates what the hole draws from the slab, most of all where its atom is bonded to the surface. A bond here is a distance within about 0.4 Å of the sum of two covalent radii.", "scale": "The calculation gives only differences, so each functional is made to match one measured line of each element, which no shift depends on: Hf 4f7/2 at 14.2 eV from the Fermi level in hafnium (as given by the X-Ray Data Booklet), with HSE06 made to match r²SCAN on HfCl4 gas instead; Cl 2p3/2 at 207.39 eV in HCl gas (as given by Beach, 1985); Zn 2p3/2 at 1021.8 eV from the Fermi level in zinc (as given by the X-Ray Data Booklet), with HSE06 made to match r²SCAN on ZnMe2 gas instead; O 1s at 539.9 eV in H2O gas (as given by Ozaki et al., 2016). ", "known_errors": "Our lab check was on OH, water and small molecules on oxides, half of them on TiO₂. r²SCAN missed 14 measured shifts between two lines of one element in one sample by 0.30 eV on average, or 11% of their mean size (HSE06 by 0.31 eV and PBEsol by 0.29 eV), and by 1.1 at most, and had the right sign in 14 of the 14 of 0.2 eV or more. It missed 4 distances between lines of unlike elements by 0.34 eV on average, or 0.16% (HSE06 by 0.26 eV and PBEsol by 0.53 eV), and by 0.5 at most. That met our own marks. It had no case like this one, with such a species on this sort of substrate, so these values' errors may be larger. A transition metal's own line in a compound is less sure: r²SCAN missed 6 measured shifts of Ti, Cr, Fe and Co between gases by 0.45 eV on average, or 18% (HSE06 by 0.30 eV). The scale of Hf and Zn is set in a metallic crystal, and carries over to other materials less well. On such scales r²SCAN's binding energies of gases were off from measurements by -0.1 to +0.1 eV for Sn, -1.2 to -0.3 eV for Ti, -1.1 to -0.3 eV for Cr, +0.3 to +0.4 eV for Fe and +0.2 to +0.9 eV for Co (at most 0.3%), and no other element was tested. A distance between such a line and another element's has that error too, and shifts between like compounds should be surer. On the molecules by which we chose the PAW files, r²SCAN's shifts differed on average from those of all-electron PySCF, whose whole core relaxes, by 0.04 eV for Hf (2%; 3 molecules; 0.25 eV in the final-state part alone), 0.09 eV for Cl (3%; 7 molecules; 0.03 eV in the final-state part alone), 0.14 eV for Zn (6%; 3 molecules; 0.29 eV in the final-state part alone) and 0.03 eV for O (2%; 8 molecules; 0.05 eV in the final-state part alone). In tests on a few insulators and semiconductors, a line moved by 0.03 eV on average and 0.16 at most with the holes twice as far apart, at the same coverage (21 holes, in PBEsol); by 0.03 eV on average and 0.10 at most with a thicker slab (9 holes, in PBEsol); by 0.01 eV on average and 0.08 at most with a finer k-mesh (15 holes, in PBEsol); by 0.03 eV on average and 0.13 at most with a cutoff of 600 eV and exact projectors (9 holes, in r²SCAN). Between our thin slabs of one compound, the distance of the substrate's own lines from each other varies by up to about 0.4 eV (0.7 in SrTiO₃). No shift of a surface species from a free molecule was checked against measurements, and such a one also has the error of the face's vacuum level. The lines are for this coverage, and include the field of the species in the other cells. In three PBEsol tests outside metals, a quarter of the coverage moved a line by 0.14 to 0.37 eV, or 14 to 27% of the species' change to the vacuum level. A line also depends on its structure: bonds 0.02 Å shorter moved one molecule's Hf 4f by 0.22 eV.", "substrate": {"about": "Its own lines are of a hole on one atom near the clean slab's middle, which is only 5 Å under its outermost atoms, moved by their initial-state shifts to the mean of that element's atoms there.", "binding_energy_eV": {"Zn 2p3/2": {"r²SCAN": 1026.1, "HSE06": 1026.16, "PBEsol": 1026.03}, "O 1s": {"r²SCAN": 535.47, "HSE06": 535.37, "PBEsol": 535.62}}, "electronic_permittivity_in_the_slab's_middle_in_r²SCAN": 4.6, "change_of_the_vacuum_level_from_the_clean_face's_in_r²SCAN_eV": 0.43}, "lines": [{"line": "Hf 4f7/2", "atom": "Hf1", "which_is": "Hf in Cl3Hf, bonded to 3 Cl, and to 2 O of the surface", "atoms_like_it_with_itself": 1, "bond_lengths_ang": {"Cl": [2.33, 2.5, 2.51], "surface O": [2.0, 2.02]}, "height_over_the_clean_face's_outermost_heavy_atom_ang": 1.3, "doubt": "Its energy was slow to settle, probably as electrons drifted into a level that the hole pulls down. So every functional's value may include some or all of that transfer, and a measured line may be split, or lie higher. ", "binding_energy_eV": {"r²SCAN": 22.64, "HSE06": 22.72, "PBEsol": 22.2}, "shifts": [{"from": "free HfCl4's Hf bonded to 4 Cl", "eV": {"r²SCAN": -1.63, "HSE06": -1.55, "PBEsol": -1.69}, "initial-state_part_in_r²SCAN_eV": -0.26, "final-state_part_in_r²SCAN_eV": -1.37}], "in_r²SCAN": {"bader_charge_without_and_with_the_hole_e": [2.45, 2.47], "species'_gain_of_bader_electrons_with_the_hole": 0.52, "correction_for_the_hole's_images_already_included_eV": 2.57}}, {"line": "Cl 2p3/2", "atom": "Cl2", "which_is": "Cl, bonded to 2 Zn of the surface", "atoms_like_it_with_itself": 1, "bond_lengths_ang": {"surface Zn": [2.3, 2.4]}, "height_over_the_clean_face's_outermost_heavy_atom_ang": 1.8, "binding_energy_eV": {"r²SCAN": 203.55, "HSE06": 203.5, "PBEsol": 203.59}, "shifts": [{"from": "free HfCl4's Cl bonded to Hf", "eV": {"r²SCAN": -2.58, "HSE06": -2.65, "PBEsol": -2.54}, "initial-state_part_in_r²SCAN_eV": -1.18, "final-state_part_in_r²SCAN_eV": -1.4}], "in_r²SCAN": {"bader_charge_without_and_with_the_hole_e": [-0.6, 0.07], "species'_gain_of_bader_electrons_with_the_hole": 0.29, "correction_for_the_hole's_images_already_included_eV": 2.59}}, {"line": "Cl 2p3/2", "atom": "Cl3", "which_is": "Cl in Cl3Hf, bonded to Hf, and to Zn of the surface", "atoms_like_it_with_itself": 2, "bond_lengths_ang": {"Hf": [2.5], "surface Zn": [2.38]}, "height_over_the_clean_face's_outermost_heavy_atom_ang": 2.1, "binding_energy_eV": {"r²SCAN": 204.54, "HSE06": 204.57, "PBEsol": 204.5}, "shifts": [{"from": "free HfCl4's Cl bonded to Hf", "eV": {"r²SCAN": -1.59, "HSE06": -1.58, "PBEsol": -1.64}, "initial-state_part_in_r²SCAN_eV": -0.29, "final-state_part_in_r²SCAN_eV": -1.3}], "in_r²SCAN": {"bader_charge_without_and_with_the_hole_e": [-0.64, 0.06], "species'_gain_of_bader_electrons_with_the_hole": 0.27, "correction_for_the_hole's_images_already_included_eV": 2.65}}, {"line": "Cl 2p3/2", "atom": "Cl4", "which_is": "Cl in Cl3Hf, bonded to Hf", "atoms_like_it_with_itself": 1, "bond_lengths_ang": {"Hf": [2.33]}, "height_over_the_clean_face's_outermost_heavy_atom_ang": 2.7, "binding_energy_eV": {"r²SCAN": 204.79, "HSE06": 204.84, "PBEsol": 204.73}, "shifts": [{"from": "free HfCl4's Cl bonded to Hf", "eV": {"r²SCAN": -1.34, "HSE06": -1.31, "PBEsol": -1.41}, "initial-state_part_in_r²SCAN_eV": -0.08, "final-state_part_in_r²SCAN_eV": -1.26}], "in_r²SCAN": {"bader_charge_without_and_with_the_hole_e": [-0.6, 0.1], "species'_gain_of_bader_electrons_with_the_hole": 0.25, "correction_for_the_hole's_images_already_included_eV": 2.72}}, {"line": "Zn 2p3/2", "atom": "Zn5", "which_is": "surface Zn bonded to 3 O, and to Cl of the species", "atoms_like_it_with_itself": 4, "bond_lengths_ang": {"O": [1.85, 1.96, 2.03], "species Cl": [2.38]}, "height_over_the_clean_face's_outermost_heavy_atom_ang": 0.0, "binding_energy_eV": {"r²SCAN": 1026.51, "HSE06": 1026.58, "PBEsol": 1026.43}, "shifts": [{"from": "the substrate's own line", "eV": {"r²SCAN": 0.41, "HSE06": 0.41, "PBEsol": 0.4}, "initial-state_part_in_r²SCAN_eV": 0.37, "final-state_part_in_r²SCAN_eV": 0.04}], "in_r²SCAN": {"bader_charge_without_and_with_the_hole_e": [1.24, 1.83], "range_of_the_like_atoms'_initial-state_shifts_from_this_one_eV": [-0.29, 0.36], "correction_for_the_hole's_images_already_included_eV": 2.46}}, {"line": "O 1s", "atom": "O6", "which_is": "surface O bonded to 3 Zn, and to Hf of the species", "atoms_like_it_with_itself": 2, "bond_lengths_ang": {"Zn": [2.04, 2.09, 2.1], "species Hf": [2.0]}, "height_over_the_clean_face's_outermost_heavy_atom_ang": 0.0, "binding_energy_eV": {"r²SCAN": 536.03, "HSE06": 535.99, "PBEsol": 536.11}, "shifts": [{"from": "the substrate's own line", "eV": {"r²SCAN": 0.56, "HSE06": 0.62, "PBEsol": 0.5}, "initial-state_part_in_r²SCAN_eV": 0.51, "final-state_part_in_r²SCAN_eV": 0.05}], "in_r²SCAN": {"bader_charge_without_and_with_the_hole_e": [-1.26, -0.8], "range_of_the_like_atoms'_initial-state_shifts_from_this_one_eV": [0.0, 0.19], "correction_for_the_hole's_images_already_included_eV": 2.47}}], "agreement_of_the_functionals": {"shifts_whose_sign_they_agree_on": 6, "shifts_whose_sign_they_disagree_on": 0, "their_mean_span": "0.09 eV, or 7% of the shifts' mean size"}, "clean_face's_top_atoms'_binding_energies_in_r²SCAN_eV": ["O bonded to 3 Zn, 0.0 Å deep: 534.74", "Zn bonded to 3 O, 0.3 Å deep: 1026.92", "Zn bonded to 4 O, 0.8 Å deep: 1025.75", "O bonded to 4 Zn, 1.0 Å deep: 535.83"], "structure": {"about": "In Å, with z along the outward normal. The atoms with lines are numbered, and the rest of the species and the slab's nearest atoms follow.", "cell_ang": [[12.903, 0.0, 0.0], [0.0, 10.392, 0.0], [0.0, 0.0, 23.0]], "atoms": ["Hf1 0.00 0.00 0.00", "Cl2 3.18 -2.88 0.53", "Cl3 1.67 1.67 0.81", "Cl4 -0.22 -1.86 1.38", "Zn5 1.68 2.75 -1.30", "O6 1.39 -0.59 -1.31", "Cl -1.70 1.68 0.77", "O 1.65 4.61 -1.37", "O 3.18 1.92 -2.26", "O -1.39 -0.55 -1.37", "O 0.02 1.94 -2.14", "Zn 0.08 0.11 -2.71", "Zn 3.22 -0.04 -2.13", "Zn 1.76 -2.66 -1.26", "Zn -1.62 2.78 -1.32", "Zn 4.71 -2.53 -1.28", "O 3.23 -3.22 -2.41", "O 0.11 -3.16 -2.20", "Zn 0.04 5.20 -2.14", "Zn 3.26 5.22 -2.18", "Zn 4.83 2.71 -1.67", "Zn 0.01 2.68 -4.08", "Zn 3.22 2.58 -4.14", "O 3.21 -0.60 -4.07", "O 0.02 -0.74 -4.33", "Zn -1.55 -2.49 -1.64", "O 4.82 -0.64 -1.36", "O -3.17 2.00 -2.26"]}, "run_times": ["the ground state of a slab in VASP, in PBEsol and then r²SCAN and then HSE06, with its answer to a field (133 atoms): 6,592 s on 16 vCPUs (AMD EPYC).", "a core hole of a slab in VASP, in PBEsol and then r²SCAN and then HSE06, 6 runs (133 atoms): 3,075 to 4,191 s each on 16 vCPUs (AMD EPYC, Intel Xeon)."]}